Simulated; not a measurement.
{"material": "amorphous SiO₂/largely crystalline HfO₂ with an oxide layer of 75% Rb and 25% Ti", "family": "dipole layers between amorphous silica and largely crystalline hafnia", "design": {"dopant": "Ti", "codopant": "Rb", "share": 75}, "added_cations_1e14_per_cm2": {"Rb": 5.44, "Ti": 1.81}, "method": "Learned potentials made this structure. NEP89 quenched the two films, and PET-MAD relaxed them, and then, with every mass set to 25 u, melted the middle of the stack at 5000 K, held it at 3200 K for 4.5 ps, cooled it to 1400 K in 9 ps and then to 100 K, and relaxed it. r²SCAN at 500 eV (PAW, Γ point, dipole correction) then relaxed it for up to 12 steps, towards 0.12 eV/Å. Atoms tagged 0 stayed where the potentials put them, and those tagged 2 moved as one body. The undoped stacks' and crystalline oxides' values were calculated beforehand in the DFT code, with the same PAW files. A threshold shift is the vacuum step of a blank, which is the same stack with a layer of HfO₂, less this stack's.", "check_against_measurements": "This method missed its check: for six elements, differences between mean shifts were 0.32 V off, where 0.25 was allowed and predicting no change gives 0.44. That supports a large change's direction, and not its size. The other quantities are unchecked. No measured shift was compared for Rb. Measured with Ti alone, in other stacks: about +0.25 V for 1 nm of its oxide (Maeng et al., Applied Physics Letters 96, 082905, 2010).", "limits": "There is no silicon channel, gate metal or fixed charge, and the layer was put at the interface by hand. The potentials have no explicit long-range electrostatics. PET-MAD's energies favour large dipoles more than r²SCAN's do, so it probably exaggerates differences between layers. The slab's free faces can set its gap. The melt's height is fixed by an assumed volume for each oxide, which the added thickness mostly repeats.", "note": "This is one small glass. Its step scatters from glass to glass by 0.6 to 1.2 V, depending on the layer, so only the mean of many is a prediction. A state's shares are as the DFT code divides it among the atoms, and another division would give other shares.", "zero_of_the_shifts": "The blank only adds HfO₂ to HfO₂, which should shift nothing, yet its vacuum step lies 0.26 ± 0.05 V from that of the stack with no layer, for an unknown cause. So the zero of these shifts is unsure by about that much, and those from the blank were mostly more negative than the measured ones.", "threshold_shift_of_all_cells_V": {"mean": -1.564, "standard_error": 0.106, "cells": 126, "mean_from_the_stack_with_no_layer": -1.302}, "r2SCAN": {"vacuum_step_hafnia_less_silica_eV": -1.391, "slab_gap_eV": 2.516, "highest_filled_state_shares": {"Si": 0.06, "O": 0.93, "Hf": 0.0, "Rb": 0.02, "Ti": 0.0}, "lowest_empty_state_shares": {"Si": 0.01, "O": 0.19, "Hf": 0.01, "Rb": 0.0, "Ti": 0.79}, "threshold_shift_V": -0.21, "largest_force_left_eV_per_angstrom": 0.057, "dopants": {"Rb": {"effective_coordination_number": 6.07, "oxygen_bond_angstrom": 2.913, "share_of_its_oxygens_on_Si": 0.65, "share_of_its_oxygens_on_Hf": 0.48}, "Ti": {"effective_coordination_number": 4.16, "oxygen_bond_angstrom": 1.876, "share_of_its_oxygens_on_Si": 0.5, "share_of_its_oxygens_on_Hf": 0.38}}, "Si_O_Si_bridges": 40, "oxygens_on_one_Si": 16, "O_O_bonds": 0}, "structure_from_the_learned_potentials": {"cell_angstrom": [10.5, 10.5, 29.0], "elements": "Si Si Si Si O Si O O O O O O O O Si O Si O O O O Si Si O Si O Si Si O Si O Si O O Si O O Si Si O Si O O O Si O Si O O O O O O O O Si O O O Si O O O O O O Si O O O Si O O O O Hf Hf Hf O O Hf O Hf O Hf O O Hf O O Hf Hf O O Hf Hf O O Hf Hf O O O O Hf O O Hf O Hf O O Hf O O O O O O O Hf O O O O Hf Hf O O O O O Hf Hf O O O O O O O O Hf Hf O O O Rb O Rb Ti Rb O O O Rb Rb Ti Rb", "tags": "101101010100101010011001100100000010100100011100110111110010110101011110122222222111122111122121111111221112212121212212111211212211122212122222111111111111111", "positions_angstrom": [[4.523, 0.097, 17.206], [0.029, 0.477, 6.141], [6.724, 0.211, 13.098], [10.368, 3.916, 10.63], [0.359, 4.674, 5.502], [6.827, 0.72, 9.976], [9.82, 3.483, 7.524], [6.961, 0.753, 11.589], [0.684, 6.24, 7.711], [1.232, 5.902, 15.559], [0.181, 1.954, 5.489], [3.672, 9.9, 7.793], [10.018, 7.774, 9.834], [10.15, 7.222, 5.513], [5.071, 3.457, 9.336], [7.643, 7.976, 5.591], [10.222, 6.42, 9.064], [6.54, 6.491, 7.389], [8.519, 3.264, 5.221], [5.464, 10.384, 9.621], [1.347, 9.34, 12.186], [5.299, 6.483, 8.4], [2.772, 0.63, 7.192], [3.752, 3.008, 10.227], [7.17, 2.66, 14.609], [7.267, 3.893, 7.443], [9.726, 9.904, 8.662], [2.383, 2.101, 9.921], [4.418, 3.445, 7.892], [9.18, 8.419, 6.017], [9.658, 9.838, 5.341], [4.358, 3.107, 6.322], [4.987, 6.878, 5.31], [2.139, 1.494, 8.42], [9.688, 3.8, 13.783], [1.559, 10.446, 6.349], [8.009, 10.006, 13.812], [0.732, 6.16, 6.081], [6.57, 6.749, 5.8], [5.111, 7.88, 9.175], [3.713, 6.039, 5.973], [9.44, 8.628, 7.636], [3.912, 6.239, 7.577], [6.293, 2.358, 9.612], [4.314, 9.327, 9.176], [3.234, 7.501, 15.119], [8.556, 4.02, 8.398], [9.779, 0.637, 7.585], [5.733, 10.48, 18.377], [9.002, 5.133, 14.433], [2.232, 6.563, 5.58], [2.458, 0.882, 10.968], [5.47, 5.11, 9.467], [2.752, 7.144, 17.488], [0.384, 3.285, 14.694], [1.71, 9.898, 10.771], [7.074, 5.351, 5.15], [8.817, 5.601, 8.721], [8.935, 3.422, 9.914], [9.993, 3.36, 5.912], [0.392, 5.356, 10.159], [6.202, 1.56, 13.905], [3.708, 4.437, 5.625], [0.526, 10.123, 9.63], [3.584, 1.677, 6.233], [10.104, 4.069, 12.228], [7.146, 3.866, 5.818], [1.055, 2.892, 10.343], [3.036, 9.071, 10.138], [8.183, 0.028, 9.37], [1.923, 7.266, 16.033], [5.812, 2.971, 5.588], [0.601, 0.017, 20.105], [0.673, 6.647, 23.797], [7.677, 6.647, 23.79], [4.176, 0.028, 22.319], [5.926, 2.693, 23.42], [7.676, 0.03, 22.321], [5.926, 4.163, 22.027], [9.428, 6.692, 21.834], [9.425, 2.692, 23.427], [4.668, 1.596, 16.656], [9.555, 8.213, 16.996], [7.859, 5.577, 20.003], [9.188, 10.443, 19.305], [5.927, 6.691, 21.834], [9.427, 4.164, 22.036], [3.994, 3.413, 17.548], [1.159, 7.911, 19.515], [4.312, 5.396, 20.094], [1.044, 4.183, 16.487], [7.676, 5.278, 22.317], [7.672, 3.84, 23.847], [0.736, 5.442, 20.22], [0.676, 5.28, 22.323], [4.68, 7.347, 16.544], [8.074, 1.716, 19.083], [7.335, 10.187, 20.275], [8.159, 3.168, 17.696], [2.382, 9.514, 19.598], [8.283, 7.66, 15.584], [10.084, 3.398, 17.605], [2.423, 1.444, 21.837], [2.425, 9.416, 22.036], [9.656, 6.622, 19.671], [6.271, 3.454, 18.713], [0.811, 8.439, 16.066], [0.674, 0.03, 22.323], [5.928, 1.44, 21.837], [5.662, 8.929, 19.813], [2.422, 6.694, 21.839], [2.326, 4.586, 18.182], [4.176, 5.279, 22.318], [7.578, 5.122, 17.075], [4.178, 6.645, 23.793], [6.527, 4.155, 14.634], [9.425, 9.415, 22.031], [4.177, 3.838, 23.845], [4.304, 10.446, 20.306], [5.927, 9.412, 22.03], [6.031, 5.501, 19.02], [4.082, 2.367, 19.25], [5.962, 7.478, 18.407], [0.675, 1.398, 23.798], [7.474, 7.259, 12.909], [5.855, 1.613, 19.673], [2.426, 2.692, 23.423], [3.055, 10.251, 17.885], [7.674, 9.089, 23.847], [0.673, 9.09, 23.848], [10.012, 6.407, 17.753], [8.898, 8.405, 19.075], [2.492, 6.291, 19.438], [2.425, 7.943, 23.424], [4.176, 9.087, 23.847], [0.676, 3.84, 23.85], [4.864, 5.296, 17.305], [7.676, 1.397, 23.796], [3.795, 8.043, 19.83], [4.175, 1.396, 23.792], [2.426, 4.165, 22.034], [9.425, 1.443, 21.84], [5.926, 7.941, 23.42], [9.425, 7.941, 23.42], [9.515, 10.221, 17.409], [8.496, 2.685, 13.642], [5.973, 6.857, 15.098], [3.396, 1.95, 13.744], [4.939, 9.32, 16.306], [1.128, 2.731, 19.832], [7.478, 5.68, 15.378], [0.046, 0.315, 14.529], [2.633, 3.11, 16.141], [7.658, 2.23, 16.081], [5.671, 9.486, 13.276], [10.24, 7.253, 12.527], [3.721, 7.692, 12.482], [7.046, 8.323, 14.121], [7.157, 4.848, 11.748]]}, "structure_after_r2SCAN": {"cell_angstrom": [10.5, 10.5, 29.0], "elements": "Si Si Si Si O Si O O O O O O O O Si O Si O O O O Si Si O Si O Si Si O Si O Si O O Si O O Si Si O Si O O O Si O Si O O O O O O O O Si O O O Si O O O O O O Si O O O Si O O O O Hf Hf Hf O O Hf O Hf O Hf O O Hf O O Hf Hf O O Hf Hf O O Hf Hf O O O O Hf O O Hf O Hf O O Hf O O O O O O O Hf O O O O Hf Hf O O O O O Hf Hf O O O O O O O O Hf Hf O O O Rb O Rb Ti Rb O O O Rb Rb Ti Rb", "tags": "101101010100101010011001100100000010100100011100110111110010110101011110122222222111122111122121111111221112212121212212111211212211122212122222111111111111111", "positions_angstrom": [[4.349, -0.222, 17.025], [0.029, 0.477, 6.141], [6.562, 0.016, 12.995], [10.331, 3.849, 10.616], [0.359, 4.674, 5.502], [6.816, 0.688, 9.945], [9.82, 3.483, 7.524], [6.944, 0.62, 11.549], [0.684, 6.24, 7.711], [1.084, 5.546, 15.376], [0.181, 1.954, 5.489], [3.672, 9.9, 7.793], [10.08, 7.726, 9.85], [10.15, 7.222, 5.513], [5.048, 3.443, 9.338], [7.643, 7.976, 5.591], [10.24, 6.379, 9.071], [6.54, 6.491, 7.389], [8.519, 3.264, 5.221], [5.45, 10.376, 9.578], [1.351, 9.303, 12.187], [5.299, 6.483, 8.4], [2.772, 0.63, 7.192], [3.721, 3.002, 10.215], [6.963, 2.453, 14.46], [7.267, 3.893, 7.443], [9.726, 9.904, 8.662], [2.37, 2.072, 9.934], [4.418, 3.445, 7.892], [9.18, 8.419, 6.017], [9.658, 9.838, 5.341], [4.358, 3.107, 6.322], [4.987, 6.878, 5.31], [2.139, 1.494, 8.42], [9.468, 3.625, 13.683], [1.559, 10.446, 6.349], [7.792, 9.784, 13.77], [0.732, 6.16, 6.081], [6.57, 6.749, 5.8], [5.105, 7.875, 9.175], [3.713, 6.039, 5.973], [9.44, 8.628, 7.636], [3.912, 6.239, 7.577], [6.273, 2.337, 9.622], [4.303, 9.313, 9.169], [3.02, 7.217, 14.918], [8.556, 4.02, 8.398], [9.779, 0.637, 7.585], [5.537, 10.13, 18.194], [8.777, 4.949, 14.347], [2.232, 6.563, 5.58], [2.472, 0.828, 10.95], [5.446, 5.104, 9.463], [2.522, 6.859, 17.292], [0.079, 3.005, 14.624], [1.707, 9.854, 10.762], [7.074, 5.351, 5.15], [8.817, 5.601, 8.721], [8.902, 3.382, 9.889], [9.993, 3.36, 5.912], [0.39, 5.275, 10.14], [5.991, 1.337, 13.804], [3.708, 4.437, 5.625], [0.515, 10.104, 9.637], [3.584, 1.677, 6.233], [9.992, 4.008, 12.196], [7.146, 3.866, 5.818], [1.018, 2.814, 10.376], [3.021, 9.027, 10.121], [8.186, 0.002, 9.351], [1.71, 6.947, 15.826], [5.812, 2.971, 5.588], [0.396, -0.281, 19.919], [0.452, 6.344, 23.605], [7.455, 6.344, 23.598], [3.955, -0.275, 22.127], [5.704, 2.389, 23.228], [7.454, -0.273, 22.129], [5.704, 3.86, 21.835], [9.206, 6.388, 21.642], [9.203, 2.389, 23.234], [4.522, 1.287, 16.503], [9.352, 7.931, 16.829], [7.638, 5.267, 19.818], [8.978, 10.138, 19.14], [5.705, 6.388, 21.642], [9.205, 3.86, 21.844], [3.772, 3.086, 17.359], [0.948, 7.622, 19.31], [4.086, 5.098, 19.904], [0.83, 3.858, 16.358], [7.455, 4.975, 22.125], [7.45, 3.537, 23.655], [0.516, 5.145, 20.031], [0.455, 4.977, 22.13], [4.449, 7.04, 16.364], [7.834, 1.389, 18.885], [7.115, 9.868, 20.088], [7.946, 2.895, 17.559], [2.173, 9.215, 19.405], [8.01, 7.415, 15.482], [9.862, 3.136, 17.522], [2.201, 1.14, 21.645], [2.203, 9.113, 21.844], [9.433, 6.307, 19.473], [6.049, 3.151, 18.561], [0.57, 8.095, 15.817], [0.452, -0.273, 22.131], [5.706, 1.137, 21.645], [5.447, 8.61, 19.646], [2.2, 6.391, 21.647], [2.13, 4.302, 17.999], [3.954, 4.976, 22.126], [7.347, 4.853, 16.981], [3.956, 6.342, 23.6], [6.307, 3.934, 14.536], [9.203, 9.111, 21.839], [3.955, 3.534, 23.653], [4.099, 10.14, 20.116], [5.705, 9.109, 21.838], [5.808, 5.193, 18.826], [3.868, 2.046, 19.054], [5.718, 7.179, 18.22], [0.454, 1.094, 23.605], [7.288, 7.107, 12.765], [5.645, 1.29, 19.482], [2.204, 2.389, 23.231], [2.872, 9.943, 17.688], [7.453, 8.786, 23.655], [0.451, 8.787, 23.656], [9.818, 6.121, 17.557], [8.695, 8.104, 18.906], [2.272, 5.993, 19.253], [2.203, 7.639, 23.232], [3.955, 8.784, 23.654], [0.454, 3.537, 23.658], [4.644, 4.993, 17.1], [7.454, 1.094, 23.604], [3.572, 7.747, 19.647], [3.953, 1.092, 23.6], [2.204, 3.862, 21.842], [9.204, 1.14, 21.648], [5.704, 7.638, 23.228], [9.203, 7.638, 23.228], [9.359, 9.935, 17.259], [8.256, 2.546, 13.445], [5.743, 6.59, 14.906], [3.198, 0.76, 13.855], [4.735, 9.026, 16.075], [0.977, 2.42, 19.637], [7.244, 5.441, 15.286], [-0.256, 0.199, 14.528], [2.344, 2.66, 16.056], [7.524, 1.999, 15.901], [5.48, 9.307, 13.071], [10.087, 7.261, 12.534], [3.596, 7.292, 12.245], [6.789, 8.11, 13.996], [7.032, 4.683, 11.72]]}, "run_times": ["melt and quench of 2 cells with the learned potential PET-MAD, 64 runs (159 atoms): 2,963 to 5,869 s each on 4 vCPUs (AMD EPYC, Intel Xeon).", "r²SCAN relaxation, 126 runs (159 atoms): 98 to 1,283 s each on 16 vCPUs (AMD EPYC, Intel Xeon).", "HSE06 single point, 4 runs (159 atoms): 597 to 708 s each on 16 vCPUs (AMD EPYC)."]}